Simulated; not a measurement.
{"formula": "Mg2Mo3O8", "space_group": "P6_3mc", "property": "point defect", "of": {"defect": "interstitial Mg"}, "method": {"name": "HSE06 supercell at one k-point, with the atoms held where r²SCAN left them after a search in PBEsol, and corrected for its size", "program": "VASP 6.6.1, with our DFT code for the band gap and the permittivities, and pydefect 0.10.1 for the correction"}, "notes": ["Charges from +2 to 0 were calculated, in a supercell of 78 atoms whose images lie 10.0 Å apart. There, at one mean-value k-point, away from Γ, VASP relaxed six defect structures with PBEsol, and then, with r²SCAN, the best at each charge that the defect held. A relaxation stops, often at its first step in the second functional, once it is predicted to gain under 4 meV more in the first or 8 meV in the second, and that gain is counted. One that runs out of steps may have up to 50 meV left. The size correction (after Kumagai and Oba) uses a static permittivity of 7 to 21 by axis.", "Only its likeliest places were calculated, so a lower one may have been missed. Only the nearest neighbours are listed, so longer bonds may be left out.", "The remaining notes are on the crystal's structure and ground state.", "A real form can lie above another if it is made at high pressure or temperature. DFT can also misrank two forms, as r²SCAN puts rutile above anatase, and hcp Co above bcc."], "caution": "Some of these results are doubtful; see the notes after them.", "structure": {"cell": {"a": 5.752, "c": 10.338}, "sites": [["Mg", "2b", "1/3", "2/3", 0], ["Mg", "2b", "1/3", "2/3", 0.3947], ["Mo", "6c", 0.1826, 0.8174, 0.6799], ["O", "2a", 0, 0, 0.0836], ["O", "2b", "1/3", "2/3", 0.8172], ["O", "6c", 0.1688, 0.8312, 0.2729], ["O", "6c", 0.4836, 0.5164, 0.5492]], "relaxed_in": "r²SCAN", "starting_structure": "a calculated one from the Materials Project"}, "values": {"host_band_gap_eV": 1.9, "stable_charges": [2, 1, 0], "further_charges_may_be_stable": true, "transition_levels": [{"charges": "+2/+1", "above_valence_band_eV": 1.2, "below_conduction_band_eV": 0.7}, {"charges": "+1/0", "above_valence_band_eV": null, "below_conduction_band_eV": null}]}, "ground_state": {"method": "r²SCAN", "program": "our DFT code", "energy_above_hull_meV_per_atom": 59, "magnetic_order": "none"}, "notes_on_the_results": {"notes": ["VASP then ran HSE06 on two of the defect's structures and on the perfect cell, with the atoms held. Those are the states that were stable in r²SCAN or might become so, and the hybrid hasn't tested any other charge. The valence-band top is the perfect cell's highest level, moved by r²SCAN's step from its k-point to the true top, and the gap of 1.9 eV is HSE06's by our DFT code.", "As the Fermi level rises through the gap, the defect's charge goes from +2 to +1, then 0. (+2/+1) lies 1.20 eV above the valence-band top and 0.70 eV below the conduction-band bottom. (+1/0) isn't settled: at a charge of 0, a further electron may well be held like the one before it, but this method can't show by how much. It isn't known whether the defect can turn negative.", "Counting from the valence-band top, the study from r²SCAN's energies, in the same gap, has (+2/+1) at 1.12 eV; (+1/0) not settled. That study's energy at a charge of +1 isn't plain r²SCAN's, whose self-interaction tends to spread a carrier. The trapped electron's energy is taken from its orbital, as calculated in the same structure without that carrier. Not all of that study's levels are settled.", "At a charge of +2, it has 4 O at 1.87 to 1.99 Å. At a charge of +1, with one unpaired electron and 73% of the atoms' spin on one Mo, it has 4 O at 1.88 to 1.97 Å.", "With self-interaction taken out, the study in r²SCAN traps an electron 0.79 eV from the conduction-band bottom, at a charge of +1. Methods can differ by half an eV or more on such a carrier, even on one structure.", "The remaining notes are on the crystal's structure and ground state.", "The crystal lies 59 meV per atom above another structure of this formula, one from our own calculations in space group P6_3mc too but with its atoms arranged differently.", "At its size, the gap in r²SCAN is typically 20 to 40% too narrow, by our tests, and can be under half the real one."], "on_the_method": {"known_error": "This sort of defect wasn't checked systematically, but donors' levels deeper than 0.1 eV were 0.3 eV from measured ones on average, and anion vacancies' 0.5 eV."}}, "run_times": {"this_property": ["Our DFT code, r²SCAN single point (26 atoms, 48 k-points): 7 s on 4 vCPUs (AMD EPYC).", "Our DFT code, HSE06 single point with band energies (26 atoms, 75 k-points, bands at 2 k-points): 2.0 min on 16 vCPUs (AMD EPYC).", "Our DFT code, r²SCAN single point with band energies (26 atoms, 75 k-points, bands at 4 k-points): 11 s on 4 vCPUs (AMD EPYC).", "Our DFT code, r²SCAN DFPT Γ-point phonons, permittivity and Born charges with their ground state (26 atoms, 108 k-points, further k-points of its own for the field's response): 1.9 min on 16 vCPUs (AMD EPYC).", "pydefect, finite-size charge corrections, 12 runs: 2 to 6 s each on 4 vCPUs (AMD EPYC), summing to 38 s.", "Its runs, timed or not, include those on the perfect crystal, and the semilocal search for the defect's structures."]}}